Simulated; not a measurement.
{"formula": "C24H34N2O10", "space_group": "P-1", "property": "relaxed structure and formation energy", "method": {"name": "r²SCAN+rVV10", "program": "dft", "known_error": "On molecular and organic crystals with hydrogen in our tests, none with a Hubbard U, it put 14 formation energies 0.1 eV per atom below their measured enthalpies, and made volumes 5% too small, on average. Its competing phases and elements may have used any of our builds. Put on one zero, their energies agreed within 0.13 meV per atom in nine of ten, but about one magnetic run in fifty ended in another state."}, "notes": ["The hull is built from a list of measured and predicted phases of these elements, in the same method. Most of those were relaxed by a learned potential and then loosely by DFT, which in a few left the potential's cell as it was.", "The formation energy leaves out zero-point energy, which matters with so much hydrogen, and in our tests those of compounds rich in N–H bonds lay 0.06 to 0.19 eV per atom below their measured enthalpies.", "The cohesive energy is relative to free atoms, and not to free molecules.", "An organic compound can lie far above the hull and still keep, since its bonds change only over high barriers.", "The groups are judged by their atoms' distances, and leave out bonds to metals.", "A label such as C1 counts that element's sites, in the structure's order.", "The formation energy is relative to graphite, H₂ molecules, O₂ molecules and N₂ molecules.", "Our list of phases has no other structure of this formula, so none was compared.", "In a crystal of molecules, the gap in r²SCAN+rVV10 was typically 35 to 45% narrower than by G₀W₀ in our tests."], "caution": "Some of these results are doubtful; see the notes after them.", "structure": {"cell": {"a": 6.762, "b": 8.233, "c": 11.47, "alpha": 100.48, "beta": 99.74, "gamma": 100.6}, "sites": [["C", "2i", 0.0987, 0.1717, 0.307], ["C", "2i", 0.1681, 0.0808, 0.4019], ["C", "2i", 0.211, 0.6365, 0.3881], ["C", "2i", 0.2264, 0.8172, 0.4435], ["C", "2i", 0.2489, 0.1625, 0.5236], ["C", "2i", 0.2677, 0.8729, 0.0467], ["C", "2i", 0.2812, 0.2642, 0.2638], ["C", "2i", 0.2794, 0.3806, 0.8616], ["C", "2i", 0.3082, 0.8957, 0.5639], ["C", "2i", 0.3187, 0.0668, 0.6045], ["C", "2i", 0.3899, 0.9584, 0.9678], ["C", "2i", 0.3931, 0.446, 0.9923], ["H", "2i", -0.008, 0.0818, 0.2304], ["H", "2i", -0.0069, 0.7716, 0.0559], ["H", "2i", 0.0165, 0.2637, 0.3454], ["H", "2i", 0.0552, 0.5774, 0.3363], ["H", "2i", 0.0839, 0.8513, 0.2821], ["H", "2i", 0.2275, 0.3365, 0.1992], ["H", "2i", 0.2516, 0.5667, 0.4572], ["H", "2i", 0.3146, 0.6269, 0.3247], ["H", "2i", 0.2881, 0.3683, 0.6486], ["H", "2i", 0.2986, 0.518, 0.0404], ["H", "2i", 0.3084, 0.0497, 0.9348], ["H", "2i", 0.3587, 0.1735, 0.2193], ["H", "2i", 0.3639, 0.8217, 0.6259], ["H", "2i", 0.3925, 0.3518, 0.3393], ["H", "2i", 0.3846, 0.8626, 0.8866], ["H", "2i", 0.399, 0.3378, 0.0345], ["H", "2i", 0.384, 0.127, 0.6989], ["O", "2i", 0.0718, 0.813, 0.9941], ["O", "2i", 0.1153, 0.2665, 0.8416], ["O", "2i", 0.2534, 0.3269, 0.5555], ["O", "2i", 0.3418, 0.8606, 0.1488], ["O", "2i", 0.3512, 0.4415, 0.781], ["N", "2i", 0.1595, 0.9141, 0.3694]], "relaxed_in": "r²SCAN+rVV10", "before_relaxation": {"source": "a measured one from the Crystallography Open Database", "space_group": "P-1", "cell": {"a": 7.305, "b": 8.466, "c": 11.756, "alpha": 95.75, "beta": 103.93, "gamma": 107.72}, "sites": [["C", "2i", 0.1032, 0.1755, 0.3114], ["C", "2i", 0.1696, 0.0831, 0.406], ["C", "2i", 0.1797, 0.6469, 0.3983], ["C", "2i", 0.2138, 0.8249, 0.4496], ["C", "2i", 0.2574, 0.1595, 0.5259], ["C", "2i", 0.2711, 0.8927, 0.053], ["C", "2i", 0.2791, 0.2883, 0.2766], ["C", "2i", 0.2791, 0.3657, 0.8611], ["C", "2i", 0.306, 0.9013, 0.5674], ["C", "2i", 0.3273, 0.0662, 0.606], ["C", "2i", 0.3903, 0.9524, 0.9689], ["C", "2i", 0.3919, 0.447, 0.99], ["H", "2i", 0.0105, 0.0945, 0.2415], ["H", "2i", 0.02, 0.7922, 0.0487], ["H", "2i", 0.0326, 0.244, 0.34], ["H", "2i", 0.0382, 0.5862, 0.3684], ["H", "2i", 0.0912, 0.8733, 0.3012], ["H", "2i", 0.2318, 0.3516, 0.2201], ["H", "2i", 0.2389, 0.5949, 0.4592], ["H", "2i", 0.24, 0.6447, 0.3344], ["H", "2i", 0.298, 0.3452, 0.6296], ["H", "2i", 0.3237, 0.5173, 0.0189], ["H", "2i", 0.3338, 0.0251, 0.9242], ["H", "2i", 0.3418, 0.2199, 0.2415], ["H", "2i", 0.3544, 0.8404, 0.6216], ["H", "2i", 0.3747, 0.3646, 0.3464], ["H", "2i", 0.3788, 0.8556, 0.9124], ["H", "2i", 0.3872, 0.3588, 0.0371], ["H", "2i", 0.3888, 0.1157, 0.686], ["O", "2i", 0.0812, 0.8133, 0.999], ["O", "2i", 0.111, 0.2526, 0.8421], ["O", "2i", 0.2696, 0.32, 0.5568], ["O", "2i", 0.3391, 0.9171, 0.159], ["O", "2i", 0.3558, 0.4131, 0.7823], ["N", "2i", 0.1496, 0.9204, 0.3748]]}}, "values": {"formation_energy_eV_per_atom": -0.413, "energy_above_hull_meV_per_atom": 124, "cohesive_energy_eV_per_atom": 4.74, "band_gap_eV": 3.09, "gap_is_direct": false, "least_direct_gap_eV": 3.1, "density_g_per_cm3": 1.4, "volume_Å3_per_atom": 8.62, "magnetic_order": "none", "covalent_groups_of_non_metals_per_formula_unit": {"C8H12NO": 2, "C4H6O4": 1, "C4H4O4": 1}, "dimensions_of_bonding": 0, "is_polar": false, "nearest_neighbours_Å": {"H–O": 1.03, "H–N": 1.04, "C–H": 1.08, "C–O": 1.22, "C–N": 1.34}, "neighbours": {"C1, C11 and C12": "2 H at 1.09 to 1.10 Å (105 to 108° apart) and 2 C at 1.49 to 1.53 Å (C–C–C 111 to 114°)", "C2 and C4": "1 N at 1.34 to 1.35 Å and 2 C at 1.38 to 1.49 Å", "C3 and C7": "3 H at 1.09 Å and 1 C at 1.48 to 1.53 Å", "C5": "1 O at 1.33 Å and 2 C at 1.40 Å", "C6 and C8": "2 O at 1.22 to 1.32 Å (124° apart) and 1 C at 1.51 Å", "C9 and C10": "1 H at 1.08 Å and 2 C at 1.38 to 1.40 Å (C–C–C 120°)", "H1, H3, H4, H6, H7, H8, H10, H11, H12, H13, H14, H15, H16 and H17": "1 C at 1.08 to 1.10 Å", "H2": "1 O at 1.03 Å, facing 1 O at 1.54 Å (O–H···O 173°)", "H5": "1 N at 1.04 Å, facing 1 O at 1.77 Å (N–H···O 161°)", "H9": "1 O at 1.03 Å, facing 1 O at 1.48 Å (O–H···O 175°)", "O1 and O3": "1 H at 1.03 Å and 1 C at 1.32 to 1.33 Å", "O2, O4 and O5": "1 C at 1.22 to 1.27 Å", "N": "1 H at 1.04 Å and 2 C at 1.34 and 1.35 Å (C–N–C 126°)"}, "lowest_mixture_of_other_formulas": [{"formula": "H2O", "space_group": "R-3", "share_of_atoms": 0.343, "formation_energy_eV_per_atom": -1.067, "structure_is_from": "the Materials Project"}, {"formula": "C", "share_of_atoms": 0.314}, {"formula": "NH3·H2O", "space_group": "Pbca", "share_of_atoms": 0.2, "formation_energy_eV_per_atom": -0.675}, {"formula": "CH4", "space_group": "I-43m", "share_of_atoms": 0.143, "formation_energy_eV_per_atom": -0.258, "structure_is_from": "the Materials Project"}], "energy_above_that_mixture_meV_per_atom": 124}, "measured": ["The calculation began from the structure of COD 2018365 (Lyakhov et al., Acta Crystallographica C, 2012, doi:10.1107/S0108270111054692)."], "notes_on_the_results": {"notes": ["DFT reaches this structure both by itself and after a learned potential has taken the relaxation's first steps. No distortion of lower symmetry was looked for, except any that an order of spins or orbitals brings, so the crystal may be unstable against one.", "The crystal's relaxation moved far from the starting structure.", "Its volume ends 9% smaller and its cell's a ends 7% shorter than in the measured structure from which it began. The calculation leaves out thermal and zero-point expansion.", "The strongest bonds, judged by their lengths, form separate C₈H₁₂ON, C₄H₆O₄ and C₄H₄O₄ groups, and the shortest contact between those is H–O at 1.48 Å. Between atoms other than H it is O–O at 2.51 Å.", "No moments survive from a start with parallel spins.", "The band gap is indirect, from the zone-boundary point k = (0.5, −0.5, 0) to a point near k = (0.33, 0.06, 0.09). The least direct gap lies at the zone-boundary point k = (0.5, −0.5, 0). Here k is in the reciprocal axes of the conventional cell."]}, "run_times": {"relaxation_and_ground_state": ["The learned potential PET-MAD, first guess at the structure, which DFT may not use (70 atoms): 86 s on 4 vCPUs (AMD EPYC).", "r²SCAN+rVV10 single point, 2 runs (70 atoms, 18 k-points, spin-polarised): 14 to 15 s each on 16 vCPUs (AMD EPYC).", "r²SCAN+rVV10 relaxation, 5 runs (70 atoms): from 8 s (12 k-points, 2 steps) to 62 s (72 k-points, 2 steps) on 16 vCPUs, summing to 2.6 min.", "r²SCAN+rVV10 single point with band energies, 2 runs (70 atoms, 16 k-points): 15 s (bands at 38 k-points) and 36 s (bands at 111 k-points) on 16 vCPUs (AMD EPYC).", "Together these used 69 vCPU-minutes."]}}